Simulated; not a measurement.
{"step": "SiCl* → Cl* + Si*", "face": "Mo(110)", "about": "Part of a network of reactions for the thermal atomic layer deposition of Mo on itself. The slab was cut from the crystal at rev-vdW-DF2's lattice (a = 3.149 Å), and is 6.7 Å thick, with its lowest 50% of atoms held. In rev-vdW-DF2's tests of this slab with Cl, CO and an adatom, a finer k-mesh than the energies' moved an energy of adsorption by up to 0.03 eV (1.5%), a wider cell (where the site was the same) by 0.02 eV (0.8%), and more held layers by 0.02 eV (0.9%), where the percentages are of those energies' mean size. ", "method": "Plane-wave PAW DFT in our DFT code. rev-vdW-DF2 made the structures and vibrations, from starts that learned potentials proposed, and r²SCAN+rVV10, optB88-vdW and RPBE are single points on those structures. optB88-vdW is close kin to rev-vdW-DF2, so their agreement shows little, and RPBE has no dispersion, so it binds large fragments too weakly. A star marks what is adsorbed. Each fragment is alone in its cell on a clean face, where a film that grows is crowded and rough. Energies are electronic, with no zero-point energy unless they say so. The slab is Mo64, with its lowest 32 atoms held, in a cell of 1.12 nm² by 22.5 Å, with a dipole correction. Its k-mesh is 2×2 shifted for structures and 3×3 for energies, which are extrapolated from a Gaussian smearing of 0.2 eV. Each energy had a search for lower electronic states. rev-vdW-DF2's also tested for a magnet, and the other methods have spin only where it found one. Wavenumbers are with the slab held still, so by the reduced mass the stretch of a bond to one of its atoms is too low, by up to about half where that atom is much the lighter. Reactants and products are each at their lowest found, and apart, from runs that aren't among those timed here. Atoms count as bonded within 1.22 times the sum of their covalent radii plus 0.1 Å, and hollows of different stacking aren't told apart.", "search": "The learned potential PET-MAD began 36 scans and 80 guesses with the bonds half made, and refined the lowest, which it also tried at 24 other places. Another learned potential climbed from 32 copies of the lowest tops. DFT tried 1 of the lowest paths, and a lower one may exist. Moves between sites and conformers are taken to be faster than the step. One calculator jumped between all these structures, which is the likely cause of any warning on its trajectory's energy.", "known_errors": ["Against 15 barriers of small molecules on Ru, Rh, Ir and NiAl, derived from measurements (three are those of functionals that match molecular beams, one of them RPBE), the mean absolute error was 0.41 eV (46% of the mean size) in rev-vdW-DF2, 0.50 (55%) in r²SCAN+rVV10, 0.35 (39%) in optB88-vdW and 0.16 (18%) in RPBE. On average rev-vdW-DF2 put the 7 from the gas 0.56 eV (77%) too low, the 5 splittings on the surface 0.29 eV (31%) too low and the 3 recombinations 0.28 eV (22%) too high. In rev-vdW-DF2, 29 differences between them of over 0.2 eV (0.87 on average) were 58% off, and 86% had the right sign. So rev-vdW-DF2 missed our pass mark (0.2 eV and 25%, with differences under 50% off and 85% right in sign). RPBE met it. Trends between faces are barely tested. No measured case had a halogen, a precursor or a large ligand, or was on Mo or a silicide.", "A random 162 steps were searched again on PET-MAD alone, about three times as hard and from another seed. In rev-vdW-DF2 its top was over 0.1 eV lower (about 14% of a typical barrier) in 24, and that much higher in 11. Only 10 of the lower ones were converged saddles that lead to the products, and those were at most 0.5 eV lower.", "As a test of the program alone, VASP made r²SCAN+rVV10 single points on the same structures for 1099 steps of smaller fragments without spin. Its barriers differed from our DFT code's by a mean 0.004 eV (0.6% of their mean size), and by at most 0.03."], "outcome": "The top is a saddle that was converged on DFT's forces, with a negative curvature along its mode. DFT relaxations from its two sides gave the structures before and after it. Those could stop at 0.05 eV/Å, so either may be a shelf and no true minimum. The saddle's mode hardly changes the reacting Si–Cl distance, so it's mainly another motion, such as a turn, a slide or an approach to the slab.", "top_above_the_reactants_eV": {"rev-vdW-DF2": 0.36, "r²SCAN+rVV10": 0.41, "optB88-vdW": 0.37, "RPBE": 0.51, "range": "0.15 eV, 36% of their mean size (0.05 eV without RPBE)"}, "reaction_energy_eV": {"rev-vdW-DF2": -0.86, "r²SCAN+rVV10": -0.9, "optB88-vdW": -0.84, "RPBE": -0.49, "range": "0.41 eV, 53% of their mean size (0.06 eV without RPBE)", "signs": "agree"}, "rates": {"about": "By transition-state theory, at kT/h over the highest in free energy of the top and the two sides, with no tunnelling, diffusion or count of equivalent paths. Where two fragments meet, a constant is per site, and is to be multiplied by both coverages. The adsorbate's atoms vibrate harmonically on a rigid slab, with imaginary modes and those under 50 cm⁻¹ raised to that, which understates the entropy of what is loosely bound.", "°C": [200, 300, 400], "forward": {"rev-vdW-DF2_zero_point_change_to_the_top_eV": -0.01, "rev-vdW-DF2_prefactor_over_the_top_at_300_°C_per_s": "1.4e+12", "log10_rate_constant_per_s": {"rev-vdW-DF2": [8.4, 9.0, 9.5], "r²SCAN+rVV10": [7.8, 8.6, 9.1], "optB88-vdW": [8.3, 9.0, 9.5], "RPBE": [6.8, 7.7, 8.4], "range": [1.6, 1.3, 1.1], "range_without_RPBE": [0.6, 0.4, 0.4]}}, "backward": {"rev-vdW-DF2_zero_point_change_to_the_top_eV": -0.01, "rev-vdW-DF2_prefactor_over_the_top_at_300_°C_per_s": "6.5e+12", "log10_rate_constant_per_s": {"rev-vdW-DF2": [-0.1, 2.1, 3.7], "r²SCAN+rVV10": [-1.1, 1.3, 3.0], "optB88-vdW": [0.0, 2.3, 3.8], "RPBE": [2.2, 4.1, 5.4], "range": [3.3, 2.8, 2.4], "range_without_RPBE": [1.1, 1.0, 0.8]}}}, "in_rev-vdW-DF2": {"apart": {"SiCl*": "Si to 4 Mo", "Cl*": "Cl to 3 Mo", "Si*": "Si to 4 Mo"}, "along_the_path": {"before": {"eV_against_the_top_on_the_structures_mesh": -0.4, "parting_Si1–Cl2_Å": 2.07, "bonded": "Si to 4 Mo"}, "top": {"eV_against_the_top_on_the_structures_mesh": 0.0, "parting_Si1–Cl2_Å": 2.17, "bonded": "Si to 4 Mo"}, "after": {"eV_against_the_top_on_the_structures_mesh": -1.25, "parting_Si1–Cl2_Å": 3.94, "bonded": "Si to 4 Mo; Cl to 3 Mo"}}, "at_the_top": {"bonds_to_the_slab_Å": {"Si1–Mo(s)": [2.45, 2.45, 2.68, 2.9]}, "own_bonds_Å": {"Si1–Cl2": 2.17}, "bader_charge_e": -0.44, "bader_charges_e": {"Si1": 0.25, "Cl2": -0.7}, "work_function_eV": {"clean": 4.84, "with_it": 4.98}, "d_band_centre_of_the_bonded_atoms_when_clean_eV": -0.21, "largest_move_of_a_slab_atom_Å": 0.1, "wavenumbers_cm-1": "68i 65 123 239 278 421", "structure_Å": "Si1 0.00 0.00 1.77; Cl2 -1.41 1.00 3.08; Mo(s) -0.83 -1.45 -0.02; Mo(s) -1.71 1.21 0.09; Mo(s) 1.94 -1.37 0.10; Mo(s) 1.09 1.26 -0.02"}}, "run_times": ["a search for a fragment's poses with the learned potential PET-MAD (66 atoms): 83 s on 16 vCPUs (AMD EPYC).", "a search for a step's saddles with the learned potential PET-MAD (66 atoms): 1,177 s on 16 vCPUs (AMD EPYC).", "rev-vdW-DF2 search for a saddle and its ends in our DFT code, with the learned potential PET-MAD choosing the steps (66 atoms): 294 s on 16 vCPUs (AMD EPYC).", "rev-vdW-DF2 relaxation of a slab in our DFT code (64 atoms): 29 s on 16 vCPUs (AMD EPYC).", "rev-vdW-DF2 single point on a slab in our DFT code, with a search for lower electronic states, 3 runs (64 to 66 atoms): 19 to 267 s each on 16 vCPUs (AMD EPYC).", "r²SCAN+rVV10 single point on a slab in our DFT code, with a search for lower electronic states, 2 runs (64 to 66 atoms): 113 to 123 s each on 16 vCPUs (AMD EPYC).", "optB88-vdW single point on a slab in our DFT code, with a search for lower electronic states, 2 runs (64 to 66 atoms): 37 to 47 s each on 16 vCPUs (AMD EPYC).", "RPBE single point on a slab in our DFT code, with a search for lower electronic states, 2 runs (64 to 66 atoms): 32 to 35 s each on 16 vCPUs (AMD EPYC).", "searches for saddles and their ends with a learned potential, and not DFT (66 atoms): 15 s on one shared H100.", "rev-vdW-DF2 force constants of an adsorbate by finite differences in our DFT code (66 atoms): 124 s on 16 vCPUs (AMD EPYC)."]}